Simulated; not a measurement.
{"formula": "NaAc3Co2O9", "space_group": "P321", "property": "a calculation that gave no result", "of": {"calculation": "magnetocrystalline anisotropy", "settings": {"functional": "r2SCAN", "self-consistent": false}}, "method": {"name": "magnetocrystalline anisotropy, for the crystal as relaxed in r²SCAN+U (U = 2.3 eV on Co)", "program": "dft"}, "notes": ["The remaining notes are on the crystal's structure and ground state.", "In our tests on oxides, the gap in r²SCAN with a U missed measured ones by 0.5 eV on average, and was about as often too wide as too narrow.", "r²SCAN+U can choose the wrong magnetic order, or give one to a crystal that really has none.", "With a U, an order of the d orbitals can distort a crystal far more than it really does."], "structure": {"cell": {"a": 5.551, "c": 6.848}, "sites": [["Na", "1a", 0, 0, 0], ["Co", "2d", "1/3", "2/3", 0.3361], ["Ac", "1b", 0, 0, 0.5], ["Ac", "2d", "1/3", "2/3", 0.8331], ["O", "3f", 0.4941, 0, 0.5], ["O", "6g", 0.1756, 0.8175, 0.1844]], "relaxed_in": "r²SCAN+U (U = 2.3 eV on Co)", "starting_structure": "a calculated one from the Alexandria database"}, "ground_state": {"method": "r²SCAN+U", "program": "dft", "energy_above_hull_meV_per_atom": 13, "magnetic_order": "antiferromagnetic"}, "notes_on_the_results": {"notes": ["The anisotropy is not settled, since the spins' response to spin–orbit coupling comes out unstable. An unstable response may be the method's fault, or the calculated collinear order may be no minimum.", "The remaining notes are on the crystal's structure and ground state.", "The crystal's structure is within 0.1 Å of space group P-3m1.", "The crystal's relaxation began in space group P-3m1 with 15 atoms in the primitive cell, and didn't keep that symmetry."]}, "run_times": {"this_calculation": ["r²SCAN single point with force-theorem magnetic anisotropy, stopped by an error, 3 runs (30 atoms, 30 k-points, spin-polarised): 6.0 to 11 min each on 16 vCPUs (Intel Xeon), summing to 25 min."]}}